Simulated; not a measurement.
{"formula": "PtSeS", "space_group": "P2_1/m", "property": "electric field gradients and quadrupole couplings", "method": {"name": "r²SCAN+rVV10", "program": "dft", "known_error": "In our tests on 74 crystals, 83 quadrupole couplings of various elements lay typically 10% from the measured ones, and within 25% four times in five, though small ones can be far off."}, "notes": ["The gradients are for atoms at rest. Vzz is the tensor's principal value of largest size. A coupling is the size of eQVzz/h, for the isotope's tabulated quadrupole moment Q (Stone, IAEA, INDC(NDS)-0833, 2021).", "Spin–orbit coupling is left out, which can move the gradients at and beside Pt. In our tests it moved some heavy elements' by next to nothing, and Bi's in Bi₂Se₃ by over half."], "caution": "The crystal's structure or ground state is in some doubt; see the notes after the results.", "values": {"sites": {"Pt": {"Vzz_1e21_V_per_m2": null}, "Se": {"Vzz_1e21_V_per_m2": -8.05, "asymmetry": 0.0}, "S": {"Vzz_1e21_V_per_m2": -5.85, "asymmetry": 0.01, "Vzz_axis": "along a", "isotope": "33S", "quadrupole_coupling_size_MHz": 9.82, "highest_NQR_line_MHz": 4.91}}}, "structure": {"cell": {"a": 5.269, "b": 3.635, "c": 6.298, "beta": 90.3}, "sites": [["Pt", "2e", 0.0029, 0.25, 0.243], ["Se", "2e", 0.2472, 0.25, 0.5858], ["S", "2e", 0.7664, 0.25, 0.9174]], "relaxed_in": "r²SCAN+rVV10", "starting_structure": "a calculated one from the Alexandria database"}, "ground_state": {"method": "r²SCAN+rVV10", "program": "dft", "energy_above_hull_meV_per_atom": 8, "magnetic_order": "none"}, "notes_on_the_results": {"notes": ["In 10²¹ V/m², Vzz comes out as +8.76 (asymmetry 0.01) at Pt. That isn't given as a value, since it's what is left of large parts that cancel, on which our codes have disagreed.", "By Löwdin's projections, S's p orbital along the axis of Vzz holds 1.56 electrons, and the two across it 1.43 each on average. These counts move charge from anions to cations, so they compare only between sites with like neighbours, and to about 0.03 electron. In our tests an imbalance of under 0.2 electron followed the gradient poorly.", "The remaining notes are on the crystal's structure and ground state.", "In r²SCAN+rVV10, a gap as narrow as this crystal's is often half the real one, or less."]}, "run_times": {"this_property": ["r²SCAN+rVV10 single point with electric field gradients (6 atoms, 300 k-points): 12 s on 4 vCPUs (AMD EPYC).", "r²SCAN+rVV10 single point (6 atoms, 300 k-points): 14 s on 4 vCPUs (AMD EPYC).", "Together these used 1.7 vCPU-minutes."]}}